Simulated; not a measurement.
{"formula": "Ge7Si9", "space_group": "P1", "property": "surface energy and band edges", "of": {"face": "(1 -2 0)", "terminations": ["Ge3Si5, with Ge4Si4 at 0.80 Å beneath it as cut", "Ge4Si4, with Ge3Si5 at 0.80 Å beneath it as cut"]}, "method": {"name": "r²SCAN on a slab, with HSE06 for the band edges that are marked so", "program": "dft", "known_error": "In our tests on ten faces, ionisation energies were on average 0.4 eV off in HSE06 and 0.8 in r²SCAN, and up to 1.1 and 1.7 too low (MgO), and seven faces' affinities 0.3 and 0.4 eV off on average, and up to 0.9 and 1.2; the surface energy is untested."}, "notes": ["The band edges given are the crystal's own.", "The surface stress is rough: in our test on one face of a metal, it went from 0.8 to 1.9 N/m with the mesh and the thickness.", "The slab's two sides differ, so its energy and stress are their means, and any pair of numbers is in the order of the terminations.", "The slab is bare and stoichiometric. A learned potential (PET-OMat) chose its cut and starting positions, from which r²SCAN relaxed it, with its middle held. A reconstruction may have been missed."], "caution": "Some of these results are doubtful; see the notes after them.", "structure": {"cell": {"a": 5.534, "b": 7.826, "c": 15.661, "alpha": 90, "beta": 90.01, "gamma": 90.01}, "sites": [["Ge", "1a", 0, 0, 0], ["Ge", "1a", -0.0006, 0.0019, 0.4973], ["Ge", "1a", 0.237, 0.494, 0.8713], ["Ge", "1a", 0.2389, 0.4929, 0.3722], ["Ge", "1a", 0.2396, 0.4938, 0.1248], ["Ge", "1a", 0.2414, 0.496, 0.622], ["Ge", "1a", 0.2481, 0.001, 0.8713], ["Ge", "1a", 0.4939, 0.7503, 0.1257], ["Ge", "1a", 0.4915, 0.7506, 0.3711], ["Ge", "1a", 0.4982, 0.7458, 0.87], ["Ge", "1a", 0.7371, 0.2505, 0.9983], ["Ge", "1a", 0.7436, 0.7462, 0.4991], ["Ge", "1a", 0.7485, 0.7449, 0.9983], ["Ge", "1a", 0.9903, 0.9987, 0.7445], ["Si", "1a", 0.2441, 0.0021, 0.3708], ["Si", "1a", 0.2446, 0.0013, 0.1263], ["Si", "1a", 0.2518, 0.9991, 0.622], ["Si", "1a", 0.491, 0.7489, 0.6234], ["Si", "1a", 0.4927, 0.2452, 0.1258], ["Si", "1a", 0.4964, 0.2449, 0.3727], ["Si", "1a", 0.4963, 0.2463, 0.622], ["Si", "1a", 0.497, 0.2494, 0.8699], ["Si", "1a", 0.7398, 0.2489, 0.4976], ["Si", "1a", 0.74, 0.2506, 0.7458], ["Si", "1a", 0.7417, 0.2463, 0.2486], ["Si", "1a", 0.7439, 0.7447, 0.7443], ["Si", "1a", 0.7515, 0.749, 0.2488], ["Si", "1a", 0.984, 0.4956, 0.2483], ["Si", "1a", 0.986, 0.4966, 0.7459], ["Si", "1a", 0.9885, 0.4937, 0.4974], ["Si", "1a", 0.994, 0, 0.2485], ["Si", "1a", 0.9952, 0.4954, 0.9986]], "relaxed_in": "r²SCAN", "starting_structure": "a calculated one from the Open Quantum Materials Database", "slab": {"atoms": 192, "thickness_A": 19.2, "surface_cell": {"a": 13.55, "b": 15.66, "gamma": 90.0}}}, "values": {"mean_surface_energy_J_per_m2": 1.45, "ionisation_energy_eV": [5.0, 4.86], "electron_affinity_eV": [4.3, 4.16], "ionisation_energy_hse06_eV": [5.18, 5.0], "electron_affinity_hse06_eV": [4.15, 3.97], "work_function_eV": [4.86, 4.73], "mean_tensile_surface_stress_averaged_over_directions_N_per_m": 0.3, "outer_atoms_move_out_from_slab_middle_A": [{"Ge": {"least": -0.56, "greatest": 0.5}, "Si": {"least": -0.62, "greatest": 0.4}}, {"Ge": {"least": -0.46, "greatest": 0.52}, "Si": {"least": -0.57, "greatest": 0.39}}]}, "ground_state": {"method": "r²SCAN", "program": "dft", "energy_above_hull_meV_per_atom": 8, "magnetic_order": "none"}, "notes_on_the_results": {"notes": ["The slab has no gap, because its faces have states of their own or charge passes between them. Moments or a larger reconstruction could open a gap and lower the energy.", "Broken Ge–Si, Ge–Ge and Si–Si bonds may be left dangling, and a face that rebonds can have a far lower energy and other band edges.", "HSE06 was run on a mesh that is coarse for a slab with no gap, so its band edges are less sure.", "The cut breaks 4.7 Ge–Si (2.38 to 2.41 Å), 1.9 Si–Si (2.36 to 2.38 Å) and 0.9 Ge–Ge (2.43 to 2.44 Å) bonds per nm², for the two new faces together.", "The remaining notes are on the crystal's structure and ground state.", "At its size, the gap in r²SCAN is typically 20 to 40% too narrow, by our tests, and can be under half the real one."]}, "run_times": {"this_property": ["The learned potential PET-OMat, first guess at the structure, which DFT may not use (32 atoms): 12 s on 4 vCPUs (AMD EPYC).", "The learned potential PET-OMat, screening and relaxations of candidate slabs, 4 runs (at most 128 atoms): from 2.0 min (1 face) to 7.4 min (18 faces) on 16 vCPUs (AMD EPYC), summing to 14 min.", "r²SCAN single point, 21 runs: from 35 s (32 atoms, 66 k-points) to 18 min (192 atoms, 14 k-points, cell with vacuum) on 16 vCPUs, summing to 99 min.", "r²SCAN relaxation in a fixed cell, 9 runs (cell with vacuum): from 4.1 min (128 atoms, 9 k-points, 4 steps) to 38 min (192 atoms, 10 k-points, 17 steps) on 16 vCPUs, summing to 87 min.", "HSE06 single point with band energies (32 atoms, 18 k-points, bands at 4 k-points): 55 s on 32 vCPUs (AMD EPYC).", "r²SCAN single point with band energies, 2 runs (32 atoms, bands at 1 k-point): 13 s (24 k-points) and 15 s (30 k-points) on 16 vCPUs (AMD EPYC).", "HSE06 single point, 3 runs (128 atoms, cell with vacuum): from 7.3 min (3 k-points) to 15 min (4 k-points) on 16 vCPUs (AMD EPYC), summing to 35 min.", "Together these used 64 vCPU-hours.", "These runs were for 3 cuts of its faces together."]}}